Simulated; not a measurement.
{"formula": "Rb4Ge(P2S6)2", "space_group": "C2/c", "property": "relaxed structure and ground state", "method": {"name": "revPBE+D3", "program": "dft", "in_general": "The crystal is relaxed with density functional theory in a plane-wave PAW code, using revPBE+D3, with spin. That is revPBE, a GGA functional, with the D3(BJ) correction for dispersion forces. DFT starts from a learned potential's guess (PET-MAD or PET-OMat) where that lies near the starting structure, and from the starting structure too where the guess goes far. A few collinear magnetic orders are tried wherever a moment survives, and the relaxation keeps the starting symmetry unless such an order lowers it. All this is at 0 K, for perfectly ordered crystals, without zero-point energy, spin–orbit coupling or a Hubbard U."}, "values": {"volume_Å3_per_atom": 26.46, "density_g_per_cm3": 2.76, "formation_energy_eV_per_atom": -0.722, "band_gap_eV": 2.01, "least_direct_gap_eV": 2.02, "magnetic_order": "none"}, "structure": {"cell": {"a": 12.1, "b": 7.923, "c": 23.542, "beta": 99.97}, "sites": [["Rb", "8f", 0.0926, 0.0815, 0.1886], ["Rb", "8f", 0.1872, 0.4784, 0.5485], ["Ge", "4e", 0, 0.5328, 0.25], ["P", "8f", 0.0891, 0.2916, 0.8725], ["P", "8f", 0.1485, 0.439, 0.3842], ["S", "8f", 0.0443, 0.2984, 0.4204], ["S", "8f", 0.0733, 0.3388, 0.6804], ["S", "8f", 0.0694, 0.2093, 0.949], ["S", "8f", 0.1447, 0.3723, 0.2937], ["S", "8f", 0.1816, 0.16, 0.8252], ["S", "8f", 0.1919, 0.055, 0.5778]], "relaxed_in": "revPBE+D3", "starting_structure": "a measured one from the Crystallography Open Database", "before_relaxation": {"space_group": "C2/c", "cell": {"a": 12.322, "b": 8.046, "c": 23.574, "beta": 100.62}, "sites": [["Rb", "8f", 0.0935, 0.0725, 0.1861], ["Rb", "8f", 0.1882, 0.4802, 0.5482], ["Ge", "4e", 0, 0.5259, 0.25], ["P", "8f", 0.0905, 0.2996, 0.8719], ["P", "8f", 0.146, 0.4361, 0.3837], ["S", "8f", 0.0431, 0.303, 0.4194], ["S", "8f", 0.0674, 0.343, 0.6817], ["S", "8f", 0.0683, 0.2154, 0.9465], ["S", "8f", 0.1393, 0.3682, 0.2941], ["S", "8f", 0.1826, 0.1726, 0.8266], ["S", "8f", 0.1983, 0.0642, 0.5784]]}}, "measured": ["Measured at an unlisted temperature: a = 12.322 Å, b = 8.046 Å, c = 23.574 Å and β = 100.62° (Morris et al., Journal of the American Chemical Society, 2012; COD 4119039). The relaxed volume is 3.2% smaller. In the measured cell, the relaxed fractional coordinates put every atom within 0.11 Å of its measured place."], "notes_on_the_results": {"notes": ["Relaxed Rb₄Ge(P₂S₆)₂: space group C2/c, 42 atoms in the primitive cell, 26.46 Å³ per atom, 2.76 g/cm³", "Neighbours: Rb1 has 9 S at 3.24 to 3.79 Å [1 more S at 4.18 Å]. Rb2 has 10 S at 3.42 to 3.88 Å [1 more S at 4.62 Å]. Ge has 4 S (2 at 2.24 and 2 at 2.26 Å) [GeS₄ tetrahedron, angles 102 to 126°]. P1 and P2 have 3 S at 1.97 to 2.19 Å and 1 P at 2.25 Å. S1 and S5 have 1 P at 1.98 to 2.00 Å and 4 Rb at 3.29 to 3.88 Å. S2 has 1 P at 2.17 Å, 1 Ge at 2.24 Å (P–S–Ge 94°) and 2 Rb at 3.34 and 3.77 Å. S3 and S6 have 1 P at 1.97 to 1.98 Å and 3 Rb at 3.24 to 3.78 Å. S4 has 1 P at 2.19 Å, 1 Ge at 2.26 Å (P–S–Ge 101°) and 3 Rb (1 at 3.36, 1 at 3.54 and 1 at 3.76 Å). The shortest Rb–P distance is 3.81 Å and Rb–Rb 3.95 Å.", "Formation energy: −0.722 eV per atom, from bcc Rb (space group Im-3m), Ge (space group Fd-3m), black P (space group Cmce; measured enthalpies usually start from red P or else from white P, which lies higher) and orthorhombic S₈ (space group Fddd).", "Magnetism: no moments survive from a start with parallel spins.", "Band gap (revPBE+D3): 2.01 eV, indirect, from a point near k = (0.33, 0, 0.33) to Γ. At their nearest, the two edges' k-points lie 0.21 Å⁻¹ apart. The least direct gap is 2.02 eV, at Γ. Here k is in the reciprocal axes of the conventional cell."]}, "run_times": {"this_calculation": ["The learned potential PET-MAD, first guess at the structure, which DFT may not use (42 atoms): 11 s on 4 vCPUs (Intel Xeon).", "revPBE+D3 single point, 2 runs (42 atoms): 13 s (9 k-points, spin-polarised) and 17 s (36 k-points) on 16 vCPUs (AMD EPYC).", "revPBE+D3 relaxation (42 atoms, 9 k-points, 8 steps): 12 s on 16 vCPUs (AMD EPYC).", "revPBE+D3 single point with band energies, 2 runs (42 atoms, 12 k-points): 17 s (bands at 15 k-points) and 21 s (bands at 37 k-points) on 16 vCPUs (AMD EPYC).", "s-dftd3, D3 dispersion energies at several volumes (42 atoms): 1 s on 4 vCPUs (Intel Xeon).", "Together these used 22 vCPU-minutes."]}}